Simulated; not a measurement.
{"formula": "PbTaSe2", "space_group": "P-6m2", "property": "the elastic constants, and the bulk, shear and Young's moduli, in a hybrid", "method": {"name": "small strains in a hybrid, starting from the crystal as relaxed in B3LYP", "program": "dft", "run_in": "B3LYP", "in_general": "The crystal is strained slightly along each independent direction, in the hybrid that relaxed it and its own magnetic order. Each cell's atoms are relaxed on a coarse k-mesh, and r²SCAN's change of stress on a fine one corrects for that, except in a magnetic or correlated insulator, or where a strain nearly closes r²SCAN's gap. The moduli are Hill's means at 0 K. The DFT code relaxes the crystal and each strained cell's atoms, and gives the stresses. Our own scripts combine them and fit the constants.", "caveats": ["Those differ slightly, which adds to the error of any difference between the runs, and can by itself fail a check."]}, "caution": "Some of these results are doubtful; see the notes after them.", "structure": {"cell": {"a": 3.528, "c": 9.532}, "sites": [["Pb", "1a", 0, 0, 0], ["Ta", "1d", "1/3", "2/3", 0.5], ["Se", "2g", 0, 0, 0.3273]], "relaxed_in": "B3LYP", "starting_structure": "a measured one from the Crystallography Open Database"}, "values": {"bulk_modulus_in_GPa": 59, "shear_modulus_in_GPa": 26, "Young's_modulus_in_GPa": 69}, "notes_on_the_results": {"notes": ["The DFT code strained the relaxed crystal in B3LYP. Its largest moment is 0.10 μB. Its stresses are corrected for a coarse k-mesh by runs of r²SCAN. r²SCAN has next to no gap there, so a second coarse mesh checks that correction. With unscreened exchange a metal's shear constants may be further off.", "Elastic constants in GPa (atoms relaxed under strains of about 2%, x along a and y in the plane of a and b): C₁₁ = 123, C₁₂ = 33.4, C₁₃ = 22.3, C₃₃ = 129, C₄₄ = 10.5.", "A polycrystal, by Hill's mean: bulk modulus 58.9 GPa, shear modulus 26.3 GPa, Young's modulus 68.6 GPa, Poisson's ratio 0.31. The crystal is so anisotropic that the mean is only a rough guide, since Reuss's and Voigt's bounds put the shear modulus between 19.7 and 32.9 GPa.", "With 400 k-points on the coarse mesh in place of 324, the bulk and shear moduli are 57.9 and 25.7 GPa, and single strains' stiffnesses move by up to 6%.", "Held at B3LYP's lattice and not its own, and with its atoms relaxed, r²SCAN gives a bulk modulus of 51.8 GPa and a shear modulus of 24.3 GPa."], "on_the_method": {"caveats": ["The DFT code strained the relaxed crystal in B3LYP. Its largest moment is 0.10 μB. Its stresses are corrected for a coarse k-mesh by runs of r²SCAN.", "r²SCAN has next to no gap there, so a second coarse mesh checks that correction. With unscreened exchange a metal's shear constants may be further off.", "With 400 k-points on the coarse mesh in place of 324, the bulk and shear moduli are 57.9 and 25.7 GPa, and single strains' stiffnesses move by up to 6%."]}}, "run_times": {"this_calculation": ["r²SCAN relaxation in a fixed cell for the elastic constants, 10 runs (4 atoms, 3,528 k-points, spin-polarised): from 49 s (3 steps) to 11 min (5 steps) on 16 vCPUs, summing to 38 min.", "B3LYP relaxation in a fixed cell for the elastic constants, 6 runs (4 atoms, 324 k-points, spin-polarised, 3 steps): 2.5 to 15 min each on 16 vCPUs, summing to 38 min.", "r²SCAN single point for the elastic constants, 18 runs (4 atoms, spin-polarised): from 20 s (324 k-points) to 49 s (400 k-points) on 4 vCPUs (AMD EPYC), summing to 9.6 min.", "r²SCAN single point for the elastic constants, 8 runs (4 atoms, 3,528 k-points, spin-polarised): 23 s to 3.0 min each on 16 vCPUs, summing to 10 min.", "r²SCAN single point for the elastic constants, 2 runs (4 atoms, 3,528 k-points, spin-polarised): 2.0 to 2.8 min each on 4 vCPUs (AMD EPYC).", "B3LYP single point for the elastic constants, 8 runs (4 atoms, 400 k-points, spin-polarised): 71 s to 7.2 min each on 16 vCPUs, summing to 33 min.", "Together these used 33 vCPU-hours."]}}